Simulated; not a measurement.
{"formula": "Cu2SiS3", "space_group": "Cc", "property": "quasiparticle band gap", "method": {"name": "G₀W₀ from r²SCAN with the DFT code's correction for the incomplete basis, without phonons or spin–orbit coupling, but for the values that name the coupling", "program": "The DFT code, with the basis correction from", "known_error": "In our tests on 40 compounds of Cu, G₀W₀ from r²SCAN with the basis correction and the self-energy's diagonal alone missed 26 measured band gaps by 0.3 eV on average (by 14% in the median) and by 0.8 at worst, and was too wide in 6 and too narrow in 20. It lay from 0.19 eV below to 0.78 eV above the 14 measured optical gaps, which excitons can lower, and differed from them by 7% in the median. Spin–orbit coupling was included in those tests."}, "notes": ["For the gap with spin–orbit coupling, each band edge is moved as the coupling moves it in r²SCAN.", "Coordinates of k are in the reciprocal axes of the conventional cell."], "caution": "Some of these results are doubtful; see the notes after them.", "values": {"band_gap_eV": 2.44, "gap_type": "direct, or nearly so", "valence_top_at": "Γ", "conduction_bottom_at": "Γ", "least_direct_gap_eV": 2.44, "numerical_error_eV": 0.25, "quasiparticle_weight_at_valence_top": 0.72, "quasiparticle_weight_at_conduction_bottom": 0.78, "gap_between_the_same_states_in_r²SCAN_eV": 1.61, "gap_between_the_same_states_with_bare_exchange_eV": 11.0, "band_gap_with_spin_orbit_eV": 2.44, "least_direct_gap_with_spin_orbit_eV": 2.44}, "measured": ["Measured: band gap 2.56 eV (powder)."], "structure": {"cell": {"a": 6.308, "b": 11.103, "c": 6.288, "beta": 108.32}, "sites": [["Cu", "4a", 0, 0.0875, 0], ["Cu", "4a", 0, 0.2549, 0.4969], ["Si", "4a", 0.0215, 0.4152, 0.0197], ["S", "4a", 0.3716, 0.4158, 0.1168], ["S", "4a", 0.3821, 0.2387, 0.6171], ["S", "4a", 0.387, 0.0758, 0.1442]], "relaxed_in": "r²SCAN", "starting_structure": "a calculated one from the Materials Project"}, "ground_state": {"method": "r²SCAN", "program": "dft", "energy_above_hull_meV_per_atom": 6, "band_gap_eV": 1.62, "magnetic_order": "none"}, "notes_on_the_results": {"notes": ["Other k-points, in another valley or along a flat band, lie so near an edge in energy that whether the gap is direct is too close to tell. Taken at face value, the valence band is 0.02 eV lower at a point near k = (0.24, 0.24, −0.07) than at Γ.", "On 27 k-points, with the screening and the empty bands cut off at 100 eV, G₀W₀'s gap is an unconverged 2.01 eV between the final edge states. Extrapolating the mesh, from 18 and 27 points, changes that by +0.03 eV. The DFT code's own correction for the incomplete basis, taken from two further runs on that finer mesh, one without it and one with it and with the program's own choice of bands and screening cutoff, changes it by +0.40 eV. The numerical error is about ±0.25 eV, mostly from the basis. The basis's share of that error isn't measured for this crystal, but is taken as 40% of the correction, and at least 0.25 eV.", "The compact d levels of Cu converge very slowly with the basis in GW, so where they form a band edge, the gap rests on the DFT code's correction for that basis, and may be off by a few tenths of an eV.", "Spin–orbit coupling changes r²SCAN's gap by under 0.02 eV.", "As is usual, this G₀W₀ takes only the self-energy's diagonal, and linearises the quasiparticle equation. The weights Z are from the runs without the basis correction.", "The DFT code gives the quasiparticle levels and their correction for the basis, and our own scripts extrapolate them in k-points and interpolate them onto a denser mesh of k-points."]}, "run_times": {"this_property": ["G₀W₀@r²SCAN quasiparticle energies with their ground state (12 atoms, 18 k-points, 535 bands, 100 eV screening cutoff): 54 s on 4 vCPUs (AMD EPYC).", "G₀W₀@r²SCAN quasiparticle energies with their ground state (12 atoms, 3×3×3 k-mesh, 535 bands, 100 eV screening cutoff): 27 s on 16 vCPUs (AMD EPYC).", "r²SCAN single point with band energies (12 atoms, 45 k-points, bands at 12 k-points): 17 s on 4 vCPUs (AMD EPYC).", "G₀W₀@r²SCAN quasiparticle energies without the basis correction, with their ground state (12 atoms, 3×3×3 k-mesh, 535 bands, 100 eV screening cutoff): 3.5 min on 4 vCPUs (Intel Xeon).", "G₀W₀@r²SCAN quasiparticle energies with the basis correction, with their ground state (12 atoms, 3×3×3 k-mesh, 343 bands, 101 eV screening cutoff): 2.7 min on 4 vCPUs (Intel Xeon).", "r²SCAN+SOC single point with band energies (12 atoms, 45 k-points, with a search for the band edges over many further k-points): 24 s on 16 vCPUs (AMD EPYC).", "Together these used 43 vCPU-minutes."]}}